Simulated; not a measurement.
{"formula": "NaBa2Fe2N3", "space_group": "C2/c", "property": "electric field gradients and quadrupole couplings", "method": {"name": "r²SCAN", "program": "dft", "known_error": "In our tests on 74 crystals, none a known magnet or with a U, 83 quadrupole couplings lay typically 10% from the measured ones, but small ones can be far off, and in four salts with nearly degenerate d orbitals Fe's Mössbauer splittings were mostly 1.6 to 3 times too large."}, "notes": ["The gradients are for atoms at rest. Vzz is the tensor's principal value of largest size. A coupling is the size of eQVzz/h, for the isotope's tabulated quadrupole moment Q (Stone, IAEA, INDC(NDS)-0833, 2021). A site's number counts its element's sites in the structure's order.", "The gradients are those of the magnetic state, whose order, uneven filling of the orbitals or slight distortion can give a site a gradient or an asymmetry that the structure's symmetry forbids. Where it makes a site's atoms differ, the largest is given. An NQR line leaves out the hyperfine field of that order, which would split it.", "The remaining notes are on the crystal's structure and ground state.", "r²SCAN can choose the wrong magnetic order, or give one to a crystal that really has none."], "caution": "Some of these results are doubtful; see the notes after them.", "structure": {"cell": {"a": 6.787, "b": 11.837, "c": 7.22, "beta": 90.25}, "sites": [["Na", "4e", 0, 0.1926, 0.25], ["Ba", "8f", 0.2483, 0.4354, 0.4002], ["Fe", "8f", 0.1292, 0.2922, 0.894], ["N", "4e", 0, 0.6001, 0.25], ["N", "8f", 0.161, 0.1399, 0.9662]], "relaxed_in": "r²SCAN", "starting_structure": "a calculated one from the Open Quantum Materials Database"}, "values": {"sites": {"Na": {"Vzz_1e21_V_per_m2": -3.97, "asymmetry": 0.1, "Vzz_axis": "at 17° to its shortest bond (to N)", "isotope": "23Na", "quadrupole_coupling_size_MHz": 9.99, "highest_NQR_line_MHz": 5.01}, "Ba": {"Vzz_1e21_V_per_m2": -13.2, "asymmetry": 0.38, "isotope": "137Ba", "quadrupole_coupling_size_MHz": 75.2, "highest_NQR_line_MHz": 38.5}, "Fe": {"Vzz_1e21_V_per_m2": 9.87, "asymmetry": 0.79}, "N1": {"Vzz_1e21_V_per_m2": 2.37, "asymmetry": 0.2, "isotope": "14N", "quadrupole_coupling_size_MHz": 1.17, "highest_NQR_line_MHz": 0.936}, "N2": {"Vzz_1e21_V_per_m2": -2.02, "asymmetry": 0.8, "isotope": "14N", "quadrupole_coupling_size_MHz": 0.996, "highest_NQR_line_MHz": 0.947}}}, "ground_state": {"method": "r²SCAN", "program": "dft", "energy_above_hull_meV_per_atom": 0, "magnetic_order": "antiferromagnetic"}, "notes_on_the_results": {"notes": ["Where the asymmetry is near 1, Vzz's sign and axis say little.", "The remaining notes are on the crystal's structure and ground state.", "Without a U, the gap in r²SCAN of a compound with moments on an open d shell can be several times too narrow."]}, "run_times": {"this_property": ["r²SCAN single point with electric field gradients (16 atoms, 144 k-points, spin-polarised): 45 s on 16 vCPUs (Intel Xeon)."]}}